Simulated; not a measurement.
{"formula": "Ni3Cu2", "space_group": "R-3m", "property": "magnetic moments under pressure", "method": {"name": "r²SCAN, from cells of slightly less and more volume with the shape and atoms relaxed, at 0 K", "program": "dft", "known_error": "In our tests of r²SCAN on three strongly magnetic metals, the net moment's fall with pressure was within 12% of the measured one in two of them, but three times too small in YFe₂, and in 29 crystals whose d ln m/d ln V was 1 or more, another meta-GGA found no magnetic order in half, and typically differed by a factor of two in the rest."}, "notes": ["The remaining notes are on the crystal's structure and ground state.", "r²SCAN can give a metal moments that are too large, or that the real one lacks, and can choose the wrong order."], "caution": "The crystal's structure or ground state is in some doubt; see the notes after the results.", "structure": {"cell": {"a": 2.477, "c": 30.571}, "sites": [["Ni", "3a", 0, 0, 0], ["Ni", "6c", 0, 0, 0.199], ["Cu", "6c", 0, 0, 0.4002]], "relaxed_in": "r²SCAN", "starting_structure": "a calculated one from the Alexandria database"}, "values": {"log_moment_slope_with_log_volume": 2.47, "hydrostatic_bulk_modulus_GPa": 190}, "ground_state": {"method": "r²SCAN", "program": "dft", "energy_above_hull_meV_per_atom": 39, "magnetic_order": "ferromagnetic", "kind_of_order_is_decided_in_this_method": false}, "notes_on_the_results": {"notes": ["With 2% less and more volume (steps of 0.02 in ln V), and the shape and atoms relaxed, in the same magnetic order, the pressure changes by +4.01 and −3.57 GPa, which is a bulk modulus of 190 GPa. Each 1% of volume changes a by 0.34% and c by 0.32%.", "The integral of the spin density's size, which is 0.44 μB per atom, changes by −4.95% when squeezed and by +4.92% when stretched, so d ln m/d ln V is 2.47. The net moment changes by −0.085 and +0.085 μB per formula unit.", "The remaining notes are on the crystal's structure and ground state.", "Another structure of this formula, one from Alexandria in space group R-3m too but with its atoms arranged differently, lies 19 meV per atom below the crystal.", "The magnetic order is undecided, since the lowest states are too close to rank with confidence."]}, "run_times": {"this_property": ["r²SCAN relaxation in a fixed cell, 7 runs (5 atoms, 1,600 k-points, spin-polarised): from 9 s to 70 s (both of those: 3 steps) on 16 vCPUs, summing to 3.4 min."]}}